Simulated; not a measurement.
{"formula": "Na4HgP2", "space_group": "R-3m", "property": "point defect", "of": {"defect": "Hg on P's site"}, "method": {"name": "r²SCAN+rVV10 supercell at one k-point, searched from several starting structures in PBEsol, corrected for its size, and set against HSE06's band edges", "program": "VASP 6.6.1, with our DFT code for the band edges and the permittivity, and pydefect 0.10.1 for the correction"}, "notes": ["Charges from +3 to −3 were calculated, in a supercell of 56 atoms whose images lie 9.9 Å apart. There, at one mean-value k-point, away from Γ, VASP relaxed 24 defect structures with PBEsol, and then, with r²SCAN+rVV10, the best at each charge that the defect held. A relaxation stops, often at its first step in the second functional, once it is predicted to gain under 4 meV more in the first or 8 meV in the second, and that gain is counted. One that runs out of steps may have up to 50 meV left. The size correction (after Kumagai and Oba) uses a static permittivity of 6.9 to 11.9 by axis.", "Only the nearest neighbours are listed, so longer bonds may be left out.", "The remaining notes are on the crystal's structure and ground state.", "Without spin–orbit coupling, a narrow gap in r²SCAN+rVV10 of a compound of Sb, Te, Hg or Tl can be too wide as well as too narrow."], "caution": "Some of these results are doubtful; see the notes after them.", "values": {"host_band_gap_eV": 1.58, "stable_charges": [1, 0], "further_charges_may_be_stable": true, "transition_levels": [{"charges": "+1/0", "above_valence_band_eV": null, "below_conduction_band_eV": null}], "formation_energy_with_fermi_level_at_valence_band_top_eV": {"+3": 1.19, "+2": 0.97, "+1": 0.62, "0": null, "-1": 3.02}, "formation_energy_with_fermi_level_in_mid_gap_eV": null, "growth_for_these_energies": {"favours_the_defect": "most", "chemical_potentials_from_elements_at_0_K_eV": {"Hg": -0.2, "P": -0.71}, "in_equilibrium_with": ["solid NaHg₂ from the Materials Project", "solid Na₃P from the Materials Project"]}, "opposite_growth": {"chemical_potentials_from_elements_at_0_K_eV": {"Hg": -0.26, "P": -0.63}, "in_equilibrium_with": ["solid Na₅P₄ (structure by analogy)", "solid Na₃P from the Materials Project"], "adds_to_formation_energy_eV": 0.13}, "unpaired_electrons": {"+1": 0, "0": 1}}, "structure": {"cell": {"a": 4.949, "c": 25.442}, "sites": [["Na", "6c", 0, 0, 0.2066], ["Na", "6c", 0, 0, 0.4019], ["Hg", "3a", 0, 0, 0], ["P", "6c", 0, 0, 0.0937]], "relaxed_in": "r²SCAN+rVV10", "starting_structure": "a measured one from the Crystallography Open Database"}, "ground_state": {"method": "r²SCAN+rVV10", "program": "our DFT code", "energy_above_hull_meV_per_atom": 0, "magnetic_order": "none"}, "notes_on_the_results": {"notes": ["Aligned by the mean electrostatic potential, HSE06's valence-band top lies 0.25 eV below r²SCAN+rVV10's, and its conduction-band bottom 0.16 eV above r²SCAN+rVV10's, whose gap is 1.17 eV with the supercell's settings. These values leave out spin–orbit coupling, which narrows the ground state's gap by 0.06 eV. Unless it is said below, a deep level stays put while those edges move, so its depth changes by that edge's shift.", "It isn't known whether the defect can turn negative.", "At a charge of +1, it has 1 Hg at 2.90 Å and 7 Na at 2.96 to 3.36 Å, where P had 1 Hg at 2.38 Å and 7 Na at 2.87 to 2.98 Å, and lies 0.4 Å off the site. At a charge of 0 the defect has the localised electron. 34% of its orbital is on one Hg, with 13% on another Hg and 9% on one P, up to 5.2 Å away. The first Hg's bond to Hg, of 2.90 Å, shortens by 0.09 Å, and its 3 bonds to Na, of 2.96 to 3.13 Å, shorten by 0.05 Å.", "At a charge of +3 it or the atoms near it can rearrange, but the best such structure that was found misses being stable by 0.57 eV where it comes nearest: it has 1 P at 2.54 Å, 1 Hg at 2.76 Å and 2 Na at 3.01 Å, where P had 1 Hg at 2.38 Å and 7 Na at 2.87 to 2.98 Å (of which 5 Na are now 3.41 to 4.51 Å away), and lies 1.6 Å off the site, and 2 Na atoms have moved 1.1 to 1.2 Å away from the defect's site.", "The following capture's numbers are only for information, and aren't settled, since the energy of one of its two charges isn't. At a charge of 0 the defect can capture a hole from the valence-band top, which frees 0.70 eV. The atoms then move, by 6.9 amu^½ Å in mass-weighted distance, and give 0.36 eV to phonons, so the emission peaks at 0.35 eV. Of that relaxation, 0.14 eV is the correction for the cell's size, mostly for the ions' polarisation beyond it. The motion and its forces are only those within the cell. By the forces that set off that motion, the phonons' mean energy is 22 meV, and so the Huang–Rhys factor is 17. That makes the band 0.21 eV wide at half its height in the cold, and 0.33 eV at 300 K. The two states' parabolas cross 0.09 eV up, which is the classical barrier to capture without light. Any error in HSE06's gap passes into these energies.", "At a charge of 0 the electron is loosely trapped. In our tests such ones came out up to 1.1 eV deeper than in HSE06, so that charge's energy and levels aren't settled.", "These numbers aren't settled, and are only for information. With the Fermi level at the valence-band top, the formation energy came out at 1.33 eV at a charge of 0. A localised carrier's energy is from an orbital of the distorted cell without it, and moves with its band edge from r²SCAN to HSE06. Counted from the valence-band top, the runs put the level (+1/0) at 0.70 eV. In mid-gap the formation energy came out at 1.33 eV."], "on_the_method": {"known_error": "This sort of defect wasn't checked systematically, but donors' levels deeper than 0.1 eV were 0.4 eV from measured ones on average, and anion vacancies' 0.6 eV; formation energies were 0.5 eV off for Schottky and Frenkel pairs, nearly all in halides, and a like calculation of neutral oxygen vacancies was 0.8 eV off."}}, "run_times": {"this_property": ["Our DFT code, r²SCAN single point, 2 runs (7 atoms): 5 s (50 k-points) and 8 s (256 k-points) on 4 vCPUs (AMD EPYC).", "Our DFT code, r²SCAN single point with band energies, 4 runs (7 atoms, 50 k-points): from 6 s (bands at 19 k-points) to 8 s (bands at 56 k-points) on 4 vCPUs (AMD EPYC), summing to 28 s.", "Our DFT code, HSE06 single point with band energies (7 atoms, 108 k-points, bands at 3 k-points): 36 s on 16 vCPUs (Intel Xeon).", "Our DFT code, r²SCAN single point with band energies (7 atoms, 108 k-points, bands at 4 k-points): 7 s on 4 vCPUs (Intel Xeon).", "Our DFT code, r²SCAN DFPT Γ-point phonons, permittivity and Born charges with their ground state (7 atoms, 108 k-points, further k-points of its own for the field's response): 50 s on 16 vCPUs (Intel Xeon).", "pydefect, finite-size charge corrections, 32 runs: 2 to 4 s each on 4 vCPUs (AMD EPYC), summing to 76 s.", "Its runs, timed or not, include those on the perfect crystal, and any on an element, but not those behind its hull of competing phases."]}}